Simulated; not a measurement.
{"formula": "CaPdGaSn", "space_group": "R3m", "property": "optical response and colour of a metal", "method": {"name": "r²SCAN", "program": "dft", "known_error": "In our tests on 21 metals, its reflectance near 633 nm missed the measured one by 4 percentage points in the median, but by 19 to 28 in copper, TiN and AuAl₂, and in an earlier test by 38 in VN."}, "notes": ["The spectrum is that of independent particles, without local fields or spin–orbit coupling. The free electrons' damping isn't calculated, but taken as 0.1 eV. The transitions between bands are smeared by 0.1 eV, and their lifetimes, which would smooth peaks and dips, are left out.", "A reflectance is a flat surface's at normal incidence, and the colour is that of its mirror reflection in daylight. They and ε are means over polarisations. The film is free-standing and has that mean ε, and the sunlight is AM1.5G. The sphere is far smaller than the wavelength, and a value for a range is a mean over photon energy.", "The lowest plasmon is taken as the first energy at which ε₁ rises through zero with an ε₂ under 2, or under 5 if that zero is sharp. The strongest peak of energy loss can lie far higher. Over 8 eV ε₁ often grazes zero, so the plasmon can be many eV wide, and another zero could have counted. Its energy hasn't been tested against measurement."], "structure": {"cell": {"a": 4.362, "c": 16.608}, "sites": [["Ca", "3a", 0, 0, 0], ["Pd", "3a", 0, 0, 0.1961], ["Ga", "3a", 0, 0, 0.5559], ["Sn", "3a", 0, 0, 0.7933]], "relaxed_in": "r²SCAN", "starting_structure": "a calculated one from the Alexandria database"}, "values": {"unscreened_plasma_energy_of_free_electrons_eV": 5.0, "least_unscreened_plasma_energy_over_polarisations_eV": 4.01, "polarisation_of_plasmon_and_onset": "across c", "lowest_plasmon_eV": 12.74, "interband_onset_eV": null, "reflectance_percent": {"450 nm": 39, "550 nm": 49, "633 nm": 58, "650 nm": 58}, "permittivity_at_633_nm": {"ε1": -6.2, "ε2": 14}, "interband_ε2": {"0.5 eV": 36, "0.75 eV": 23, "1 eV": 21, "1.25 eV": 21, "1.5 eV": 16, "2 eV": 13, "3 eV": 9.8, "5 eV": 6.3}, "plasmonic_quality_−ε1/ε2_at_633_nm": 0.43, "colour_CIELAB": {"L*": 76, "a*": 3, "b*": 11, "C*": 11}, "sunlight_absorbed_by_an_opaque_piece_percent": 42, "daylight_through_a_10_nm_film_percent": 39, "width_of_hyperbolic_range_eV": 0.0, "absorption_of_a_small_sphere_in_water_um2_per_um3": {"400 to 700 nm": 24, "700 to 1350 nm": 7.1}, "mean_interband_ε2_from_800_to_2500_nm": 22}, "ground_state": {"method": "r²SCAN", "program": "dft", "energy_above_hull_meV_per_atom": 46, "magnetic_order": "none"}, "notes_on_the_results": {"notes": ["The free electrons' plasma energy is 5.00 eV (5.4 across c and 4.0 along c). The plasmon is given for light polarised across c, where the crystal conducts best. That polarisation's ε₁ first rises through zero at 2.87 eV, but with an ε₂ of 7.3 that is too damped to count as a plasmon. The lowest zero that is sharp, or has little loss, is the plasmon at 12.74 eV.", "Up to 8 eV, the mean ε₂ of the transitions between bands has a local peak of 11 at 4.0 eV. For light polarised across c, the ε₂ of the transitions between bands is already over 1 at 0.3 eV, the lowest energy that is looked at, so no onset is given. A clear window, in which it stays under 1 just above the plasmon, is looked for only where the plasmon lies under 5 eV.", "At 633 nm, depending on the polarisation, it reflects 61% across c and 53% along c, a contrast of 9 points by the unrounded values.", "Between 0.5 and 5 eV, a small sphere of it in water absorbs with its most prominent peak at 2.67 eV, where its cross-section for each volume is 32 μm² per μm³ and ε is −2.2 + 6.9i for the polarisation that absorbs most. By 5 eV that cross-section has risen further, to 78. The sphere's plasmon needs ε₁ near −3.5 and a small ε₂.", "From 2.26 eV to 2.86 eV, ε₁ is negative for one polarisation and positive for another, and that is the widest of several such stretches. But to count as hyperbolic it has to be larger in size than ε₂ in both, and no such range is 0.05 eV wide. Within that stretch it comes nearest at 2.48 eV, where ε is −4.8 + 8.7i across c and 4.4 + 7.1i along c."]}, "run_times": {"this_property": ["r²SCAN single point with independent-particle optics (4 atoms, 700 k-points, 175-point k-mesh for the optics, 65 bands, k·p interpolation between the k-points): 44 s on 4 vCPUs (AMD EPYC)."]}}